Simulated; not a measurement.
{"formula": "Er(ClO4)3", "space_group": "P6_3/m", "property": "band gap", "method": {"name": "HSE06, without phonons or spin–orbit coupling", "program": "our DFT code"}, "notes": ["Real 4f levels can lie within the gap, and absorb light below it.", "The remaining notes are on the crystal's structure and ground state.", "Er is calculated as trivalent, with its 4f electrons held in the core, so their moment and levels are left out. Its PAW file is pslibrary's, regenerated with an added f projector that was set by agreement with VASP."], "structure": {"cell": {"a": 9.224, "c": 5.555}, "sites": [["Er", "2c", "1/3", "2/3", 0.25], ["Cl", "6h", 0.3895, 0.0952, 0.25], ["O", "6h", 0.0261, 0.4717, 0.25], ["O", "6h", 0.2144, 0.0214, 0.25], ["O", "12i", 0.203, 0.7429, 0.5393]], "relaxed_in": "r²SCAN", "starting_structure": "a measured one from the Crystallography Open Database"}, "values": {"band_gap_eV": 7.26, "gap_type": "indirect", "valence_top_at": "K", "conduction_bottom_at": "Γ", "least_direct_gap_eV": 7.33, "least_direct_gap_at": "Γ"}, "ground_state": {"method": "r²SCAN", "program": "our DFT code", "energy_above_hull_meV_per_atom": 110, "band_gap_eV": 5.97, "magnetic_order_without_4f_moments": "none"}, "notes_on_the_results": {"on_the_method": {"known_error": "In our tests on 19 crystals other than halides to which it gave over 6 eV, HSE06 missed the measured gap, mostly an edge of absorption, by 0.65 eV on average, and was usually too narrow."}}, "run_times": {"this_property": ["Our DFT code, HSE06 single point with band energies (32 atoms, 16 k-points, bands at 2 k-points): 89 s on 16 vCPUs (AMD EPYC)."]}}